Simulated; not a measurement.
{"formula": "Ti11Pt4Zn9", "space_group": "Cmmm", "property": "magnetic ground state among collinear orders", "method": {"name": "r²SCAN", "program": "dft", "known_error": "On metals with no moment on V to Ni or in an f shell in our tests, it told rightly whether a magnet has a net moment or is an antiferromagnet in 4 of 7, gave moments to 7 of 18 that have no magnetic order, and made weak magnets' moments several times too large. Its competing phases and elements may have used any of our builds. Put on one zero, their energies agreed within 0.13 meV per atom in nine of ten, but about one magnetic run in fifty ended in another state."}, "notes": ["The moments are spins alone, and a site's is that within a sphere whose radius is about 0.4 of its atom's shortest bond.", "A label such as Ti1 counts that element's sites, in the structure's order.", "The values with spin–orbit coupling rest on a further run, with no atom moved and the spins started along c. All the others leave it out.", "r²SCAN can give a metal moments that are too large, or that the real one lacks, and can choose the wrong order."], "caution": "Some of these results are doubtful; see the notes after them.", "values": {"magnetic_order": "antiferromagnetic", "kind_of_order_is_decided_in_this_method": false, "net_moment_μB_per_formula_unit": 0.0, "site_moments_μB": {"Ti1": [0.39, -0.39], "Ti2": [0.19, -0.19], "Ti3": [0.87, -0.87], "Ti4": [0.21, -0.21], "Ti5": [0.52, -0.52]}, "with_spin_orbit": {"sizes_of_spin_moments_μB": {"Ti": {"from": 0.19, "to": 0.87}}}, "without_it_on_the_same_k_points": {"sizes_of_spin_moments_μB": {"Ti": {"from": 0.2, "to": 0.87}}}, "list_of_orders": [{"order": "parallel spins", "energy_meV_per_magnetic_atom": 0}, {"order": "the ground state's order (spins opposed in all of the Ti5–Ti5 pairs at 2.80 Å, none of the Ti1–Ti1 pairs at 2.98 Å, none of the Ti3–Ti5 pairs at 2.99 Å and none of the Ti1–Ti3 pairs at 3.13 Å)", "energy_meV_per_magnetic_atom": 1.5}, {"order": "spins opposed in all of the Ti5–Ti5 pairs at 2.80 Å, none of the Ti1–Ti1 pairs at 2.98 Å, none of the Ti3–Ti5 pairs at 2.99 Å and half of the Ti1–Ti3 pairs at 3.13 Å", "energy_meV_per_magnetic_atom": 5.8}]}, "structure": {"cell": {"a": 12.933, "b": 19.657, "c": 2.968}, "sites": [["Ti", "2a", 0, 0, 0], ["Ti", "4g", 0.2801, 0, 0], ["Ti", "4i", 0, 0.1614, 0], ["Ti", "4i", 0, 0.3629, 0], ["Ti", "8p", 0.2269, 0.1783, 0], ["Pt", "8q", 0.1558, 0.4, 0.5], ["Zn", "2c", 0.5, 0, 0.5], ["Zn", "8q", 0.1036, 0.2632, 0.5], ["Zn", "8q", 0.1346, 0.074, 0.5]], "relaxed_in": "r²SCAN", "starting_structure": "a calculated one from the Alexandria database"}, "ground_state": {"method": "r²SCAN", "program": "dft", "energy_above_hull_meV_per_atom": 59}, "notes_on_the_results": {"notes": ["By their coarse meshes of k-points, the list's energies can be several meV off.", "The magnetic order is undecided, since the lowest states are too close to rank with confidence. One of them has a net moment of 5.6 μB per formula unit, and the values are for another. Spins are opposed in all of the Ti5–Ti5 pairs at 2.88 Å and in none of the Ti3–Ti5 pairs at 2.95 Å. The spins form (010) layers 3.1 to 6.7 Å apart, two up and two down.", "This is the lowest state found from 19 collinear starts. The list's distances and energies, per magnetic atom, are from rougher runs with fewer k-points, on the structure relaxed from parallel spins. With the two compared states relaxed and with the full k-points, this state lies 3.9 meV per magnetic atom below parallel spins. The list leaves out further states, from +8.5 up. The atoms that count as magnetic here are 6/11 of the Ti."]}}